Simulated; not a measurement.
{"formula": "Y2O2Te", "space_group": "I4/mmm", "property": "point defect", "of": {"defect": "N on O's site"}, "method": {"name": "r²SCAN supercell at one k-point, searched from several starting structures in PBEsol, relaxed in VASP, given its energies by single points in our DFT code, corrected for its size, and set against HSE06's band edges", "program": "VASP 6.6.1 for the supercells' structures, with our DFT code for their energies, our DFT code for the band edges and the permittivity, and pydefect 0.10.1 for the correction", "known_error": "Twenty-four acceptors' levels were 0.26 eV from measured ones on average, and mostly too deep; formation energies were 0.5 eV off for Schottky and Frenkel pairs, nearly all in halides, and a like calculation of neutral oxygen vacancies was 0.8 eV off. All those tests but the oxygen vacancies' had VASP's energies for the supercells, and not our DFT code's. The cells weren't relaxed again in our DFT code, which would usually change the energies only slightly."}, "notes": ["Charges from +1 to −1 were calculated, in a supercell of 60 atoms whose images lie 11.1 Å apart. There, at one mean-value k-point, away from Γ, VASP relaxed nine defect structures with PBEsol, and then, with r²SCAN, the best at each charge that the defect held. A relaxation stops, often at its first step in the second functional, once it is predicted to gain under 4 meV more in the first or 8 meV in the second, and that gain is counted. One that runs out of steps may have up to 50 meV left. The size correction (after Kumagai and Oba) uses a static permittivity of 14 to 28 by axis.", "Only the nearest neighbours are listed, so longer bonds may be left out.", "The remaining notes are on the crystal's structure and ground state.", "The gap in r²SCAN is typically 20 to 30% too narrow, by our tests."], "caution": "Some of these results are doubtful; see the notes after them.", "values": {"host_band_gap_eV": 1.65, "stable_charges": null, "transition_levels": [{"charges": "0/-1", "above_valence_band_eV": null, "below_conduction_band_eV": null}], "formation_energy_with_fermi_level_at_valence_band_top_eV": {"+1": null, "0": 1.36, "-1": 1.37}, "formation_energy_with_fermi_level_in_mid_gap_eV": 0.54, "growth_for_these_energies": {"favours_the_defect": "most", "chemical_potentials_from_elements_at_0_K_eV": {"N": -1.03, "O": -4.78}, "in_equilibrium_with": ["N₂ gas at 1000 K and 1 bar", "solid YN from the Materials Project", "solid Y₃ONTe₂ (structure by analogy)"]}}, "structure": {"cell": {"a": 3.924, "c": 12.464}, "sites": [["Y", "4e", 0, 0, 0.3367], ["O", "4d", 0, 0.5, 0.25], ["Te", "2a", 0, 0, 0]], "relaxed_in": "r²SCAN", "starting_structure": "a calculated one from the Materials Project"}, "ground_state": {"method": "r²SCAN", "program": "our DFT code", "energy_above_hull_meV_per_atom": 0, "magnetic_order": "none"}, "notes_on_the_results": {"notes": ["Aligned by the mean electrostatic potential, HSE06's valence-band top lies 0.23 eV below r²SCAN's, and its conduction-band bottom 0.01 eV below r²SCAN's, whose gap is 1.43 eV with the supercell's settings. These values leave out spin–orbit coupling, which narrows the ground state's gap by 0.02 eV. Unless it is said below, a deep level stays put while those edges move, so its depth changes by that edge's shift.", "The formation energies and levels are from single points in our DFT code with r²SCAN, at the same k-point, on the structures that VASP relaxed: the perfect cell's and the defect's at charges of +1, 0 and −1. The elements' energies are our DFT code's too, as the chemical potentials are. The structures, the spins, the orbitals that decide which states count and the band masses are VASP's. So are r²SCAN's own gap and band edges above.", "It isn't known whether the defect can turn positive.", "At a charge of −1, it has 4 Y at 2.19 Å, where O had 4 Y at 2.24 Å.", "At a charge of +1 it or the atoms near it can rearrange, but the best such structure that was found didn't come out stable: it has 4 Y at 2.19 Å, where O had 4 Y at 2.24 Å, and two Te have formed a bond of 3.11 Å.", "N₂ and O₂ are taken as no richer than at 1000 K and 1 bar, and all else is at 0 K. With the Fermi level less than 0.28 eV below the conduction-band bottom its energy is below zero, so it would form until it had pushed the Fermi level back.", "With two or more holes, this defect may have a lower structure than the search found, since the atoms around it can then bond or move in more ways than were tried. So the values that this is likeliest to change aren't given, and the others are for the structures that were found."]}, "run_times": {"this_property": ["Our DFT code, r²SCAN single point (5 atoms, 100 k-points): 4 s on 4 vCPUs (AMD EPYC).", "Our DFT code, HSE06 single point with band energies (5 atoms, 147 k-points, bands at 4 k-points): 6.1 min on 16 vCPUs (AMD EPYC).", "Our DFT code, r²SCAN single point with band energies (5 atoms, 243 k-points, bands at 4 k-points): 5 s on 4 vCPUs (AMD EPYC).", "Our DFT code, r²SCAN DFPT Γ-point phonons, permittivity and Born charges with their ground state (5 atoms, 147 k-points, further k-points of its own for the field's response): 34 s on 4 vCPUs (AMD EPYC).", "pydefect, finite-size charge corrections, 9 runs: 2 to 3 s each on 4 vCPUs, summing to 20 s.", "Our DFT code, r²SCAN single point, 4 runs (60 atoms, 1 k-point): from 53 s (charged cell) to 65 s (spin-polarised) on 4 vCPUs (Intel Xeon), summing to 3.9 min.", "Its runs, timed or not, include those on the perfect crystal, and any on an element, but not those behind its hull of competing phases."]}}